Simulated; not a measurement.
{"formula": "PbTcCl6", "space_group": "C2/m", "property": "effective masses", "method": {"name": "r²SCAN+rVV10 without spin–orbit coupling or phonons, as the bare bands' conductivity masses, averaged over each edge's carriers at 300 K", "program": "The DFT code and BoltzTraP2 26.3.1"}, "notes": ["A carrier's mass is the harmonic mean over directions.", "The distance to the next band is the least at one k-point, among the states within 0.1 eV of the edge.", "Spin–orbit coupling on its heavy atoms can change the masses markedly.", "The moments are held in their order, which a real crystal may have lost at 300 K. Another order, even of nearly the same energy, can halve or double a heavy mass.", "The remaining notes are on the crystal's structure and ground state.", "Without a U, the gap in r²SCAN+rVV10 of a compound with moments on an open d shell can be several times too narrow.", "r²SCAN+rVV10 can choose the wrong magnetic order, or give one to a crystal that really has none."], "caution": "Some of these results are doubtful; see the notes after them.", "values": {"electron_mass_mₑ": 6.2, "electron_masses_by_direction_mₑ": {"at 4° from the normal to the ab plane": 3.9, "along b": 6.1, "at 4° from a": 15}, "electron_density_of_states_mass_mₑ": 7.2, "effective_density_of_conduction_states_at_300_K_per_cm3": 4.8e+20, "distance_to_the_next_conduction_band_of_its_spin_eV": 0.0, "hole_mass_mₑ": 1.8, "hole_masses_by_direction_mₑ": {"at 3° from c": 0.73, "along b": 4.6, "at 3° from the normal to the bc plane": 14}, "hole_density_of_states_mass_mₑ": 4.2, "effective_density_of_valence_states_at_300_K_per_cm3": 2.2e+20, "distance_to_the_next_valence_band_of_its_spin_eV": 0.07}, "structure": {"cell": {"a": 7.887, "b": 9.045, "c": 7.314, "beta": 120.19}, "sites": [["Pb", "2a", 0, 0, 0], ["Tc", "2c", 0, 0, 0.5], ["Cl", "4i", 0.2775, 0, 0.4608], ["Cl", "8j", 0.1389, 0.182, 0.7675]], "relaxed_in": "r²SCAN+rVV10", "starting_structure": "a calculated one from the Alexandria database"}, "ground_state": {"method": "r²SCAN+rVV10", "program": "dft", "energy_above_hull_meV_per_atom": 46, "magnetic_order": "antiferromagnetic"}, "notes_on_the_results": {"notes": ["The magnetic cell is twice as large as the crystal's primitive cell. That folds the bands, so the next band can be the same one, brought from another wavevector."], "on_the_method": {"known_error": "We have no test on magnets or on bands as narrow as its electrons', whose masses depend strongly on the functional, and whose real carriers often hop as small polarons."}}, "run_times": {"this_property": ["r²SCAN+rVV10 single point with band energies, 6 runs (16 atoms, 90 k-points, spin-polarised): from 13 s (bands at 9 k-points) to 2.0 min (bands at 263 k-points) on 16 vCPUs (Intel Xeon), summing to 7.9 min.", "BoltzTraP2, band interpolation and Boltzmann transport (16 atoms, 12 bands, 562 irreducible k-points): 31 s on 4 vCPUs (AMD EPYC).", "Together these used 2.1 vCPU-hours."]}}